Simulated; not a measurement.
{"formula": "CuAlSeS", "space_group": "I2_12_12_1", "property": "spin–orbit splittings at the band edges", "method": {"name": "r²SCAN with spin–orbit coupling", "program": "dft", "known_error": "In our tests on 11 semiconductors with no atom heavier than tellurium, r²SCAN's split-off energies were typically 5% under the measured ones (in Carrier and Wei, arXiv:cond-mat/0403409), while its gaps are usually too narrow, and its spin splittings have had only one test against measurement (Sakano et al., arXiv:1205.3005)."}, "notes": ["The bands, and so the gap, were made self-consistent with spin–orbit coupling, with no atom moved.", "The remaining notes are on the crystal's structure and ground state.", "r²SCAN puts Cu's and Ag's filled d levels too high, so such a compound's gap is typically 0.6 to 1.1 eV too narrow, and can close."], "structure": {"cell": {"a": 5.446, "b": 5.435, "c": 10.767}, "sites": [["Cu", "4c", 0, 0.25, 0.1395], ["Al", "4c", 0, 0.25, 0.6297], ["Se", "4b", 0.25, 0.4978, 0], ["S", "4a", 0.2614, 0, 0.25]], "relaxed_in": "r²SCAN", "starting_structure": "a calculated one from the Materials Project"}, "values": {"r²SCAN_gap_without_the_coupling_eV": 1.82, "r²SCAN_gap_with_the_coupling_eV": 1.81, "valence_top_at": "Γ", "conduction_bottom_at": "Γ", "valence_spin_splitting_meV": 2, "valence_spin_splitting_coefficient_α_eV_Å": 0.07, "conduction_spin_splitting_meV": 0, "conduction_spin_splitting_coefficient_α_eV_Å": "under 0.05"}, "ground_state": {"method": "r²SCAN", "program": "dft", "energy_above_hull_meV_per_atom": 9, "magnetic_order": "none"}, "notes_on_the_results": {"notes": ["Without the coupling, the valence edge at Γ has three levels within 218 meV. With it, the second pair of levels there lies 95 meV lower than the first, and the third 220 meV lower. The closest fit to one threefold level has a split-off energy of 23 meV. That doesn't count as a value, since unrelated levels can fit so small an energy by chance.", "Without the coupling, the conduction edge isn't a threefold level that lies clear of the other bands, so it gets no split-off energy.", "Spins at the valence edge: the band's two branches lie 1.7 meV apart. The edge lies 0.012 Å⁻¹ from Γ, where time reversal makes them meet, and under 1 meV higher than the band there. Near Γ they part by 2αk, with a linear coefficient α of 0.07 eV Å across [0 0 1] and next to nothing along it. The spins point towards the point or away from it, in a radial pattern, one way where k lies along [1 0 0] and the other way where it lies across that. Their component along any one axis makes up at most 46% of their squared length, with each direction of k weighted by its splitting squared.", "Spins at the conduction edge: the band's two branches lie within 1 meV of each other. Near Γ they have no splitting that is linear in k, or one with a coefficient under 0.05 eV Å."]}, "run_times": {"this_property": ["r²SCAN+SOC single point with band energies (8 atoms, 72 k-points, with a search for the band edges): 33 s on 16 vCPUs (AMD EPYC)."]}}